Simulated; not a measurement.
{"formula": "Bi6GeSe10", "space_group": "R-3m", "property": "large polarons", "method": {"name": "r²SCAN+rVV10, by Fröhlich's model and Feynman's solution of it, from the band masses, the Born charges and the vibrations at Γ, with the response to a field in r²SCAN", "program": "dft", "known_error": "In our tests on six simple semiconductors and halides, the electrons' coupling lay within 20% of the value that follows from measurements in five (listed by Devreese, arXiv:cond-mat/0004497) and was half of it in CuCl (whose measured phonon we took from memory), and holes, edges of d or f bands and compounds of Pb, Bi or Po weren't tested."}, "notes": ["The values leave out spin–orbit coupling.", "The remaining notes are on the crystal's structure and ground state.", "The ground state's band edges weren't searched for again with spin–orbit coupling, so its gap with that may be too wide. The ground state's two gaps alone don't show whether spin–orbit coupling has inverted the bands.", "Without spin–orbit coupling, the gap in r²SCAN+rVV10 of a compound of Pb, Bi or Po can be far wider than the real one, as it is in PbTe and Bi₂Te₃.", "With spin–orbit coupling a gap in r²SCAN+rVV10 is usually too narrow, unless the bands are inverted, so it needn't be nearer the real one than the gap without."], "caution": "Some of these results are doubtful; see the notes after them.", "structure": {"cell": {"a": 4.123, "c": 97.744}, "sites": [["Ge", "3a", 0, 0, 0], ["Bi", "6c", 0, 0, 0.2367], ["Bi", "6c", 0, 0, 0.2974], ["Bi", "6c", 0, 0, 0.4697], ["Se", "6c", 0, 0, 0.0519], ["Se", "6c", 0, 0, 0.1165], ["Se", "6c", 0, 0, 0.181], ["Se", "6c", 0, 0, 0.3492], ["Se", "6c", 0, 0, 0.4139]], "relaxed_in": "r²SCAN+rVV10", "starting_structure": "a guess, made by putting other elements into a known structure and scaling its cell"}, "values": {"electron_frohlich_coupling": null, "electron_polaron_binding_meV": null, "electron_polaron_mass_m_e": null, "hole_frohlich_coupling": null, "hole_polaron_binding_meV": null, "hole_polaron_mass_m_e": null, "mean_longitudinal_polar_phonon_meV": null}, "ground_state": {"method": "r²SCAN+rVV10", "program": "dft", "energy_above_hull_meV_per_atom": 12, "magnetic_order": "none"}, "notes_on_the_results": {"notes": ["A vibration at Γ is imaginary, at 24i cm⁻¹, so the crystal would distort. That vibration's kinetic energy is 60% Ge, 22% Se and 18% Bi. The model can't be solved with that vibration. ε∞, which doesn't depend on the vibrations, is 16.98."]}, "run_times": {"this_property": ["r²SCAN+rVV10 finite-difference Γ-point phonons with their ground state, 2 runs (17 atoms): 3.8 min (100 k-points) and 12 min (400 k-points) on 16 vCPUs (AMD EPYC).", "r²SCAN DFPT permittivity and Born charges with their ground state (17 atoms, 100 k-points, further k-points of its own for the field's response): 3.1 min on 16 vCPUs (AMD EPYC).", "r²SCAN+rVV10 single point with band energies, 2 runs (17 atoms, 64 k-points): 9 s (bands at 11 k-points) and 19 s (bands at 56 k-points) on 16 vCPUs (AMD EPYC).", "Together these used 5.2 vCPU-hours."]}}